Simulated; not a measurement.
{"material": "CuAu(101) on Ta-ended TaN(10−12) (tungsten carbide structure)", "family": "metal films on conducting carbides and nitrides", "design": {"metal": "CuAu(101)", "substrate": "theta-TaN(10-12):Ta"}, "interface": "CuAu(101) on Ta-ended TaN(10−12) (tungsten carbide structure)", "metal_structure": "L1₀", "model": "A clean film on a clean face, at 0 K. It is strained to a common cell with at least six of its atoms to a layer, and never to a smaller one or a multiple of that, even where the two lattices match, so it usually meets the face at many different sites. The work of adhesion is the work to part them, or twice the metal's surface energy if that is less. The contact angle follows from it by the Young–Dupré equation.", "method": "r²SCAN+rVV10 with PAW at 450 eV, in the DFT code. The learned potential PET-MAD searched for the face's reconstruction and the film's placing, and DFT relaxed the lowest that it found, with the ceramic's lower half held and the film's outer layers rigid. There is no dipole correction. Each material's crystal and surface energy, and an insulator's band edges, were calculated once beforehand, and aren't among this design's timed runs.", "check_against_measurements": {"summary": "The work of adhesion was compared with published wetting, mostly read at second hand (Samsonov 1980, Xiao 1996, Nicholas 1998, Frage 2002, and others). Nearly all is of liquid drops, whose works were divided by 0.78, the median ratio of the liquids' measured tensions to the calculated surface energies. Only six pairs on these crystals were scored, too few for a verdict. Changes between Ag, Cu, Co and Ni on TiN were 0.89 J/m² off, against 1.68 for predicting none. The one change of substrate was 2.7 J/m² off, against a single doubtful angle for Co on ZrN, so the least change is supported only for a change of metal. On TiN and TiC, Ag, Cu, Co and Sn came out 0.5 to 1.2 J/m² too high. Pairs that reacted in the laboratory or were disputed were left out, though some are allowed here, such as Co on TiC. The angle was not scored, and the height is unchecked. Those six are all on the rock salt structure. Two that were found later, Cu on Mo₂C and Ag on Ti₂SnC, were missed by 0.1 and 0.2 J/m². The second was calculated to wet fully, so its value is just twice silver's surface energy. The other structures are unchecked, as are films of Sb, Bi and compounds.", "properties": {"work of adhesion": {"bar": "missed, with an error in a change of 1.30 J/m² where at most 0.45 was allowed, on 4 independent changes where 8 were needed", "least_change_taken_as_resolved": "1.5 J/m²"}}}, "warnings": ["This face's ending names its highest atoms, or an ionic crystal's highest cation, which needn't make up its whole outer plane.", "The film is perfectly ordered, and none of its elements is let gather at a face. Its contact angle is only formal."], "work_of_adhesion_J_per_m2": 2.81, "work_to_part_J_per_m2": 3.53, "work_to_part_before_sides_relax_J_per_m2": 4.49, "work_to_part_by_PET_MAD_J_per_m2": 3.21, "given_back_as_sides_relax_J_per_m2": {"film": 0.7, "ceramic": 0.26}, "contact_angle_degrees": 0, "metal_surface_energy_J_per_m2": 1.41, "ceramic_surface_energy_mean_of_both_faces_J_per_m2": 3.75, "first_layer_above_highest_ceramic_atom_angstrom": 1.85, "first_layer_to_nearest_ceramic_atom": {"Au–N": {"least_angstrom": 3.2, "mean_angstrom": 3.32, "film_atoms": 4, "film_atoms_near_the_least": 4, "near_means_within_angstrom": 0.35}, "Au–Ta": {"least_angstrom": 2.64, "mean_angstrom": 2.73, "film_atoms": 4, "film_atoms_near_the_least": 4, "near_means_within_angstrom": 0.35}, "Cu–N": {"least_angstrom": 2.9, "mean_angstrom": 3.49, "film_atoms": 4, "film_atoms_near_the_least": 2, "near_means_within_angstrom": 0.35}, "Cu–Ta": {"least_angstrom": 2.6, "mean_angstrom": 2.77, "film_atoms": 4, "film_atoms_near_the_least": 3, "near_means_within_angstrom": 0.35}}, "in_the_top_angstrom_of_a_cell_of_the_bare_face": "1 Ta and 1 N", "area_angstrom2": 51.3, "film_principal_strains": [0.0254, -0.0312], "angle_as_laid_between_film_shortest_in_plane_bond_and_face_shortest_repeat_degrees": 33.6, "k_mesh": [4, 3, 1], "crystals": ["TaN is indexed in P-6m2, with a = 2.930 Å, c = 2.880 Å, as DFT relaxed it. It started from the Crystallography Open Database's entry 1538016, which PET-MAD relaxed first.", "CuAu is indexed in P4/mmm, with a = 2.845 Å, c = 3.533 Å, as DFT relaxed it. It started from the Crystallography Open Database's entry 9004223, which PET-MAD relaxed first."], "structure_relaxed_by_PET_MAD": {"cell_angstrom": [[-5.214, 2.618, 0.0], [-3.944, -7.855, 0.0], [0.0, 0.0, 28.089]], "elements": ["N", "N", "N", "Ta", "Ta", "Ta", "N", "N", "N", "Ta", "Ta", "Ta", "N", "N", "N", "Ta", "Ta", "Ta", "N", "N", "N", "Ta", "Ta", "Ta", "N", "N", "N", "Ta", "Ta", "Ta", "N", "N", "N", "Ta", "Ta", "Ta", "N", "N", "N", "Ta", "Ta", "Ta", "Cu", "Cu", "Cu", "Cu", "Au", "Au", "Au", "Au", "Cu", "Cu", "Cu", "Cu", "Au", "Au", "Au", "Au", "Cu", "Cu", "Cu", "Cu", "Au", "Au", "Au", "Au", "Cu", "Cu", "Cu", "Cu", "Au", "Au", "Au", "Au"], "positions_angstrom": [[-2.462, -3.681, 5.5], [-1.148, -1.063, 5.5], [-3.777, -6.3, 5.5], [-3.981, -4.558, 6.269], [-2.666, -1.94, 6.269], [-1.351, 0.678, 6.269], [-4.537, -1.0, 6.782], [-3.222, 1.618, 6.782], [-5.852, -3.619, 6.782], [-6.456, -1.676, 7.394], [-5.141, 0.942, 7.394], [-7.77, -4.294, 7.394], [-3.243, -3.289, 8.01], [-1.928, -0.671, 8.01], [-4.557, -5.908, 8.01], [-5.182, -3.955, 8.775], [-3.867, -1.337, 8.775], [-2.552, 1.282, 8.775], [-5.805, -0.364, 9.154], [-4.491, 2.255, 9.154], [-7.12, -2.982, 9.154], [-2.54, -3.642, 10.029], [-1.227, -1.027, 10.016], [-3.852, -6.257, 10.015], [-4.463, -2.678, 10.485], [-3.158, -0.059, 10.461], [-5.785, -5.29, 10.459], [-6.429, -3.327, 11.247], [-5.117, -0.713, 11.25], [-3.813, 1.911, 11.239], [-1.854, -2.353, 11.73], [-4.49, -7.582, 11.702], [-3.166, -4.964, 11.726], [-3.813, -3.004, 12.643], [-2.5, -0.362, 12.58], [-5.149, -5.636, 12.57], [-5.735, -2.036, 12.796], [-4.42, 0.595, 12.77], [-7.063, -4.668, 12.761], [-7.517, -2.757, 13.76], [-6.223, -0.169, 13.765], [-8.889, -5.37, 13.778], [-9.86, -4.753, 16.112], [-11.5, -8.994, 15.93], [-6.535, -6.569, 14.904], [-9.305, -10.086, 15.8], [-8.982, -7.205, 16.017], [-11.271, -12.032, 15.975], [-12.133, -6.558, 15.182], [-13.795, -9.919, 15.149], [-10.699, -6.513, 18.01], [-12.538, -10.548, 17.975], [-7.871, -7.995, 18.183], [-9.932, -11.762, 18.16], [-8.343, -5.347, 18.247], [-10.221, -9.129, 18.174], [-10.953, -3.853, 18.158], [-12.876, -7.944, 17.924], [-9.494, -4.397, 20.373], [-11.466, -8.324, 20.373], [-6.887, -5.706, 20.373], [-8.859, -9.633, 20.373], [-9.176, -7.015, 20.373], [-11.148, -10.942, 20.373], [-11.784, -5.706, 20.373], [-13.756, -9.633, 20.373], [-10.27, -5.942, 22.589], [-12.242, -9.869, 22.589], [-7.663, -7.251, 22.589], [-9.635, -11.178, 22.589], [-7.98, -4.633, 22.589], [-9.952, -8.56, 22.589], [-10.587, -3.324, 22.589], [-12.559, -7.251, 22.589]]}, "structure_relaxed_by_DFT": {"cell_angstrom": [[-5.214, 2.618, 0.0], [-3.944, -7.855, 0.0], [0.0, 0.0, 28.089]], "elements": ["N", "N", "N", "Ta", "Ta", "Ta", "N", "N", "N", "Ta", "Ta", "Ta", "N", "N", "N", "Ta", "Ta", "Ta", "N", "N", "N", "Ta", "Ta", "Ta", "N", "N", "N", "Ta", "Ta", "Ta", "N", "N", "N", "Ta", "Ta", "Ta", "N", "N", "N", "Ta", "Ta", "Ta", "Cu", "Cu", "Cu", "Cu", "Au", "Au", "Au", "Au", "Cu", "Cu", "Cu", "Cu", "Au", "Au", "Au", "Au", "Cu", "Cu", "Cu", "Cu", "Au", "Au", "Au", "Au", "Cu", "Cu", "Cu", "Cu", "Au", "Au", "Au", "Au"], "positions_angstrom": [[-2.462, -3.681, 5.5], [-1.148, -1.063, 5.5], [-3.777, -6.3, 5.5], [-3.981, -4.558, 6.269], [-2.666, -1.94, 6.269], [-1.351, 0.678, 6.269], [-4.537, -1.0, 6.782], [-3.222, 1.618, 6.782], [-5.852, -3.619, 6.782], [-6.456, -1.676, 7.394], [-5.141, 0.942, 7.394], [-7.77, -4.294, 7.394], [-3.243, -3.289, 8.01], [-1.928, -0.671, 8.01], [-4.557, -5.908, 8.01], [-5.182, -3.955, 8.775], [-3.867, -1.337, 8.775], [-2.552, 1.282, 8.775], [-5.805, -0.364, 9.154], [-4.491, 2.255, 9.154], [-7.12, -2.982, 9.154], [-2.543, -3.642, 10.018], [-1.228, -1.027, 10.009], [-3.855, -6.259, 10.008], [-4.462, -2.678, 10.465], [-3.158, -0.055, 10.443], [-5.788, -5.294, 10.441], [-6.427, -3.331, 11.224], [-5.115, -0.714, 11.227], [-3.811, 1.909, 11.216], [-1.856, -2.352, 11.728], [-4.487, -7.586, 11.706], [-3.17, -4.965, 11.722], [-3.821, -3.002, 12.626], [-2.506, -0.366, 12.574], [-5.153, -5.636, 12.57], [-5.748, -2.032, 12.782], [-4.437, 0.58, 12.746], [-7.063, -4.652, 12.738], [-7.531, -2.763, 13.719], [-6.232, -0.163, 13.728], [-8.855, -5.393, 13.738], [-9.83, -4.76, 16.068], [-11.485, -9.014, 15.892], [-6.482, -6.614, 14.84], [-9.335, -10.1, 15.769], [-8.969, -7.203, 15.964], [-11.248, -12.08, 15.902], [-12.179, -6.586, 15.159], [-13.798, -9.901, 15.133], [-10.695, -6.449, 17.88], [-12.476, -10.528, 17.856], [-7.793, -7.974, 18.072], [-9.912, -11.712, 18.059], [-8.312, -5.341, 18.172], [-10.171, -9.066, 18.099], [-10.895, -3.792, 18.091], [-12.837, -7.931, 17.874], [-9.483, -4.416, 20.259], [-11.455, -8.343, 20.259], [-6.876, -5.725, 20.259], [-8.848, -9.652, 20.259], [-9.166, -7.034, 20.259], [-11.138, -10.961, 20.259], [-11.773, -5.725, 20.259], [-13.745, -9.652, 20.259], [-10.259, -5.961, 22.475], [-12.231, -9.888, 22.475], [-7.652, -7.27, 22.475], [-9.624, -11.197, 22.475], [-7.969, -4.652, 22.475], [-9.941, -8.579, 22.475], [-10.577, -3.342, 22.475], [-12.549, -7.27, 22.475]]}, "work_of_adhesion_is_capped": "The calculated work to part is larger than the metal's own work of cohesion, so the work of adhesion is the latter. The work to part is the interface's, and a margin of under about 0.1 J/m² doesn't settle which would break first.", "run_times": ["search of a film's placings with PET-MAD (74 atoms): 42 s on 16 vCPUs (AMD EPYC).", "r²SCAN+rVV10 relaxation of a slab, 5 runs (32 to 74 atoms): 25 to 627 s each on 16 vCPUs (AMD EPYC, Intel Xeon)."]}